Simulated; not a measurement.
{"formula": "YTiSi2O7", "space_group": "C2", "property": "band gap", "method": {"name": "HSE06, without phonons or spin–orbit coupling", "program": "dft", "known_error": "In our tests on seven magnetic oxides of Ti or V, HSE06's gap was 0.9 to 2.2 eV wider than the measured one."}, "notes": ["The least direct gap is taken within one spin.", "HSE06's band edges were sought on its k-mesh, at points where the ground state's bands lie at or near their edges, and where its own levels pointed to a narrower gap. So a place that symmetry doesn't fix is usually taken from those bands, and is only rough.", "Excitations within a partly filled d shell can absorb light far below this gap.", "Coordinates of k are in the reciprocal axes of the conventional cell.", "The remaining notes are on the crystal's structure and ground state.", "r²SCAN+U can choose the wrong magnetic order, or give one to a crystal that really has none.", "A U can give moments to a compound with one d electron that really has none, as it does the metal SrVO₃, and VO₂, whose ions really pair."], "caution": "The crystal's structure or ground state is in some doubt; see the notes after the results.", "structure": {"cell": {"a": 6.653, "b": 8.604, "c": 4.641, "beta": 100.57}, "sites": [["Y", "2a", 0, 0, 0], ["Ti", "2a", 0, 0.614, 0], ["Si", "4c", 0.2206, 0.293, 0.4142], ["O", "2b", 0, 0.2433, 0.5], ["O", "4c", 0.1187, 0.8003, 0.2797], ["O", "4c", 0.2104, 0.453, 0.228], ["O", "4c", 0.2354, 0.6463, 0.791]], "relaxed_in": "r²SCAN+U (U = 1.4 eV on Ti)", "starting_structure": "a calculated one from the Alexandria database"}, "values": {"band_gap_eV": 3.27, "gap_type": "indirect", "valence_top_at": "near k = (0.23, 0.61, 0.45)", "conduction_bottom_at": "zone-boundary point k = (0, 1, 0)", "least_direct_gap_eV": 3.34, "least_direct_gap_at": "near k = (0.26, 0.5, 0.29)", "sizes_of_the_largest_moments_within_atomic_spheres_μB": {"Ti": 0.72}}, "ground_state": {"method": "r²SCAN+U", "program": "dft", "energy_above_hull_meV_per_atom": 0, "band_gap_eV": 2.14, "magnetic_order": "ferromagnetic", "kind_of_order_is_decided_in_this_method": false}, "notes_on_the_results": {"notes": ["Both edges belong to the majority spin.", "The remaining notes are on the crystal's structure and ground state.", "The magnetic order is undecided, since the lowest states are too close to rank with confidence.", "The gap depends on the order: in r²SCAN+U and on the same k-points, another state, with opposed spins and no net moment, has a gap that is 0.08 eV wider."]}, "run_times": {"this_property": ["HSE06 single point with band energies (11 atoms, 75 k-points, bands at 9 k-points, spin-polarised): 42 s on 16 vCPUs (AMD EPYC)."]}}